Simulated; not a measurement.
{"formula": "TiVN2", "space_group": "P4/mmm", "property": "band gap", "method": {"name": "HSE06, without phonons or spin–orbit coupling", "program": "dft", "known_error": "In our tests HSE06 left no gap in two magnets that are measured to have one of about 1 eV or more."}, "notes": ["The calculation keeps the crystal's symmetry, so it could miss a gap that needs orbitals or charges to order, or atoms to pair.", "The remaining notes are on the crystal's structure and ground state.", "r²SCAN can give a metal moments that are too large, or that the real one lacks, and can choose the wrong order."], "caution": "Some of these results are doubtful; see the notes after them.", "structure": {"cell": {"a": 2.975, "c": 4.195}, "sites": [["Ti", "1a", 0, 0, 0], ["V", "1d", 0.5, 0.5, 0.5], ["N", "1b", 0, 0, 0.5], ["N", "1c", 0.5, 0.5, 0]], "relaxed_in": "r²SCAN", "starting_structure": "an ordered model of a disordered alloy, made by putting other elements into a structure from the Materials Project or the Crystallography Open Database and relaxing it with the learned potential PET-OMat"}, "values": {"band_gap_eV": 0.0}, "ground_state": {"method": "r²SCAN", "program": "dft", "energy_above_hull_meV_per_atom": 25, "band_gap_eV": 0.0, "magnetic_order": "antiferromagnetic"}, "notes_on_the_results": {"notes": ["HSE06's state is the lower of two that were found with the d or f orbitals filled differently, by 6 meV per atom.", "The remaining notes are on the crystal's structure and ground state.", "In its magnetic order, a distortion strains the crystal by up to 0.3%, which is averaged out in the structure that is given."]}, "run_times": {"this_property": ["HSE06 single point with band energies, 2 runs (8 atoms, 250 k-points, bands at 10 k-points, spin-polarised): 3.6 to 3.9 min each on 16 vCPUs (AMD EPYC).", "PBEsol+U single point, 4 runs (8 atoms, 45 k-points, spin-polarised): 5 to 15 s each on 4 vCPUs (AMD EPYC), summing to 36 s.", "PBEsol+U search for the lowest filling of the orbitals (8 atoms, 45 k-points, spin-polarised, light settings): 6 s on 4 vCPUs (AMD EPYC).", "Together these used 2.0 vCPU-hours."]}}